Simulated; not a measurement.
{"material": "amorphous C₇₀Si₂₃H₇ at 2.629 g/cm³", "nominal_atomic_percent": {"C": 70.0, "H": 7.0, "Si": 23.0}, "how_its_cells_were_made": "Learned potentials (NEPs) cooled 6 melts of about 105 atoms (starting temperature 3900 to 4000 K) at 35 to 140 K/ps, at the stated density. Of several coolings of each, the amorphous one of lowest energy was annealed by the learned potential PET-MAD. The amorphous ones were 4 from NEP89. VASP, in r²SCAN+rVV10 without spin, then relaxed each glass's atoms at 0 K. Springs hindered gas molecules from forming while it was hot. The density is an input. So fast a quench leaves far more dangling bonds than a real film has, and the composition may really crystallise or unmix.", "cells": 4, "density": {"method": "It's an input.", "g_per_cm3": 2.63}, "pressure": {"method": "The static pressure at that density, in r²SCAN+rVV10 by our DFT code.", "known_error": "It was within 1.5 GPa of VASP's in 19 films. It depends on the quench, and isn't a prediction of a deposited film's stress.", "gpa": 3.5}, "thermal_conductivity": {"method": "Calculated by the harmonic theory of Allen and Feldman, in r²SCAN+rVV10 without spin, by our plane-wave PAW DFT code. That relaxed each cell's atoms again at its volume, to 0.003 eV/Å, and found its force constants by perturbation theory, at 500 eV and the k-point (¼, ¼, ¼). They were interpolated to 4×4×4 wavevectors. The long-ranged forces of the Born charges are left out in every cell, where the filled and empty levels at that k-point, which may be a defect's, lie within 0.5 eV, and the levels there are smeared by 0.05 eV. A mode's diffusivity sums its couplings to the others by the heat flux, and we gave that sum's delta function a Gaussian's standard deviation of 2.2 meV, which is four spacings of the lower half of the modes. The modes have Bose–Einstein statistics, and the structure is frozen at every temperature. Anharmonicity, the long free paths of sound waves, any electrons' heat and a film's interfaces are left out.", "known_error": "It failed its check, and can read far too low. For 17 films of silicon nitride, silicon and carbon at room temperature, it gave a median 0.7 of the measured value, and 0.4 to 1.0 for eight in ten. It told them apart no better than one constant does. Hydrogenated silicon came out at a third of the measured value, and a bulk diamond-like carbon at under a tenth. Three carbon films read 0.8 to 1.5 at room temperature, and 0.4 to 0.9 at 100 K.", "numerical_tests": "In tests on ten networks' cells, more k-points moved the value at 300 K by 1% or less, and the Born charges' forces by up to 3%. Twice the atoms raised silicon's by 11%. VASP's force constants, with our own sum, agreed within about 1% in one cell.", "cautions": ["Some of these results are doubtful; see the notes after them."], "at_300_k_w_per_m_k": 1.14, "its_standard_error_over_the_cells": 0.01, "by_cell_at_300_k_w_per_m_k": {"1": 1.13, "2": 1.11, "3": 1.14, "4": 1.18}, "thermal_diffusivity_at_300_k_mm2_per_s": 0.567, "by_temperature_w_per_m_k": {"100 K": 0.404, "150 K": 0.658, "200 K": 0.862, "250 K": 1.02, "300 K": 1.14, "400 K": 1.3, "500 K": 1.4, "600 K": 1.47}, "notes_on_the_results": {"cautions": ["In every cell, halving or doubling the Gaussian changes the value at 100 K by 13 to 17%."]}}, "minimum_thermal_conductivity": {"method": "Cahill and Pohl's formula, for comparison, with the speeds of sound from Voigt's averages of VASP's r²SCAN+rVV10 elastic constants. For those a learned potential proposed how the ions follow a strain.", "known_error": "For 17 films, the value at 300 K was a median 0.75 of the measured one, and 0.55 to 1.5 for eight in ten. It told them apart no better than one constant does.", "longitudinal_and_transverse_speeds_km_per_s": [10.5, 6.0], "at_300_k_w_per_m_k": 1.7, "at_high_temperature_w_per_m_k": 2.8}, "thermodynamics": {"method": "Our harmonic sums over the same r²SCAN+rVV10 modes of our DFT code, at constant volume.", "known_error": "They weren't checked against measurements. They leave out anharmonicity, expansion, the glass transition and the configurational entropy.", "heat_capacity_j_per_g_k": {"100 K": 0.168, "150 K": 0.328, "200 K": 0.486, "250 K": 0.633, "300 K": 0.765, "400 K": 0.978, "500 K": 1.13, "600 K": 1.25}, "vibrational_entropy_at_300_k_j_per_k_and_mole_of_atoms": 8.08, "zero_point_energy_mev_per_atom": 144.0}, "vibrations": {"method": "Our sums over the same harmonic r²SCAN+rVV10 modes and Allen–Feldman diffusivities of our DFT code, with the cells pooled. A participation ratio is 1 where all atoms share a mode's energy equally.", "known_error": "They weren't checked against measurements. In four cells of various glasses, VASP's wavenumbers agreed within about 5 cm⁻¹ (root mean square). So small a cell describes the lowest band poorly, and overstates a localised mode's participation ratio.", "columns": ["per cent of the modes", "their mean diffusivity in mm²/s", "per cent of the conductivity at 300 K", "their mean participation ratio at Γ"], "by_wavenumber_per_cm": {"0 to 200": [6.1, 1.166, 26.4, 0.25], "200 to 400": [18.1, 0.685, 40.4, 0.33], "400 to 600": [18.3, 0.467, 21.2, 0.38], "600 to 800": [17.3, 0.296, 8.5, 0.35], "800 to 1000": [12.6, 0.198, 2.6, 0.22], "1000 to 1200": [10.0, 0.117, 0.7, 0.17], "1200 to 1400": [9.1, 0.066, 0.2, 0.11], "1400 to 1600": [5.8, 0.033, 0.0, 0.09], "1600 to 1800": [0.4, 0.002, 0.0, 0.03], "1800 to 2000": [0.2, 0.0, 0.0, 0.01], "2000 to 2200": [0.2, 0.0, 0.0, 0.02], "2200 to 2400": [0.1, 0.0, 0.0, 0.01], "2600 to 2800": [0.1, 0.0, 0.0, 0.01], "2800 to 3000": [0.6, 0.0, 0.0, 0.01], "3000 to 3200": [1.2, 0.002, 0.0, 0.01], "3200 to 3400": [0.1, 0.0, 0.0, 0.01]}}, "notes_on_the_results": {"remarks": ["2 of the 6 melts ended with crystallites or stacked layers, and are left out."]}, "run_times": ["r²SCAN+rVV10 relaxation, perturbation theory and Allen–Feldman sums in our DFT code, 4 runs (102 to 106 atoms): 390 to 421 s each on 16 vCPUs (AMD EPYC)."]}